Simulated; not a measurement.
{"formula": "Ba2BiInSe5", "space_group": "Cmc2_1", "property": "point defect", "of": {"defect": "In on Bi's site"}, "method": {"name": "HSE06 supercell at one k-point, with the atoms held where r²SCAN+rVV10 left them after a search in PBEsol, and corrected for its size", "program": "VASP 6.6.1, with our DFT code for the band gap and the permittivities, and pydefect 0.10.1 for the correction", "known_error": "This sort of defect wasn't checked systematically, but donors' levels deeper than 0.1 eV were 0.3 eV from measured ones on average, and anion vacancies' 0.5 eV."}, "notes": ["Charges from 0 to −2 were calculated, in a supercell of 54 atoms whose images lie 11.5 Å apart. There, at one mean-value k-point, away from Γ, VASP relaxed nine defect structures with PBEsol, and then, with r²SCAN+rVV10, the best at each charge that the defect held. A relaxation stops, often at its first step in the second functional, once it is predicted to gain under 4 meV more in the first or 8 meV in the second, and that gain is counted. One that runs out of steps may have up to 50 meV left. The size correction (after Kumagai and Oba) uses a static permittivity of 16 to 37 by axis.", "Only the nearest neighbours are listed, so longer bonds may be left out."], "caution": "Some of these results are doubtful; see the notes after them.", "structure": {"cell": {"a": 4.325, "b": 19.093, "c": 13.23}, "sites": [["Ba", "4a", 0, 0.1134, 0], ["Ba", "4a", 0, 0.129, 0.3735], ["Bi", "4a", 0, 0.2163, 0.6632], ["In", "4a", 0, 0.442, 0.2438], ["Se", "4a", 0, 0.045, 0.6322], ["Se", "4a", 0, 0.2847, 0.0177], ["Se", "4a", 0, 0.3125, 0.32], ["Se", "4a", 0, 0.3585, 0.6843], ["Se", "4a", 0, 0.4957, 0.914]], "relaxed_in": "r²SCAN+rVV10", "starting_structure": "a measured one from the Crystallography Open Database"}, "values": {"host_band_gap_eV": 1.78, "stable_charges": [0], "further_charges_may_be_stable": true, "transition_levels": []}, "ground_state": {"method": "r²SCAN+rVV10", "program": "our DFT code", "energy_above_hull_meV_per_atom": 0, "magnetic_order": "none"}, "notes_on_the_results": {"notes": ["VASP then ran HSE06 on three of the defect's structures and on the perfect cell, with the atoms held. Those are the states that were stable in r²SCAN or might become so, and the hybrid hasn't tested any other charge. The valence-band top is the perfect cell's highest level, moved by r²SCAN's step from its k-point to the true top, and the gap of 1.8 eV is HSE06's by our DFT code. These values leave out spin–orbit coupling, which narrows the ground state's gap by 0.10 eV.", "The defect is neutral at every Fermi level, with no level found in the gap. No positive state was found to be stable in the gap. No negative state was found to be stable in the gap (though the crossing (0/−1) lies only 0.23 eV inside the conduction band).", "Counting from the valence-band top, the study from r²SCAN+rVV10's energies, in the same gap, has no level in the gap.", "At a charge of 0, it has 6 Se at 2.64 to 3.29 Å, where Bi had 6 Se at 2.73 to 3.30 Å.", "No run was made at a positive charge, since the search stops where PBEsol shows no level of the defect's own for more holes, so such a state isn't ruled out. Not every starting structure settled in the search for a distortion that traps a hole at a charge of −2, so a lower state at a charge of −1 may have been missed.", "The remaining notes are on the crystal's structure and ground state.", "Spin–orbit coupling narrows the gap in r²SCAN+rVV10 little, if at all. In our tests on such compounds of Pb, Bi or Po, that gap was typically 20 to 30% narrower than HSE06's, which may itself be too wide."]}, "run_times": {"this_property": ["Our DFT code, r²SCAN single point, 2 runs (18 atoms): 53 s (20 k-points) and 2.5 min (80 k-points) on 4 vCPUs (Intel Xeon).", "Our DFT code, r²SCAN single point with band energies (18 atoms, 20 k-points, bands at 48 k-points): 37 s on 16 vCPUs (AMD EPYC).", "Our DFT code, r²SCAN single point with band energies, 3 runs (18 atoms): from 70 s (20 k-points, bands at 6 k-points) to 82 s (60 k-points, bands at 4 k-points) on 4 vCPUs (Intel Xeon), summing to 3.9 min.", "Our DFT code, HSE06 single point with band energies (18 atoms, 24 k-points, bands at 1 k-point): 3.5 min on 32 vCPUs (AMD EPYC).", "Our DFT code, r²SCAN DFPT Γ-point phonons, permittivity and Born charges with their ground state (18 atoms, 40 k-points, further k-points of its own for the field's response): 18 min on 4 vCPUs (Intel Xeon 6975P-C).", "pydefect, finite-size charge corrections, 13 runs: 2 to 4 s each on 4 vCPUs, summing to 32 s.", "Its runs, timed or not, include those on the perfect crystal, and the semilocal search for the defect's structures."]}}